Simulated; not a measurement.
{"formula": "CaPdSn4", "space_group": "P2_1/m", "property": "relaxed structure and formation energy", "method": {"name": "r²SCAN", "program": "dft", "known_error": "On alloys and other crystals with few anions or none in our tests, it missed measured formation enthalpies by 0.05 eV per atom and volumes by 1.5% on average. Its competing phases and elements may have used any of our builds. Put on one zero, their energies agreed within 0.13 meV per atom in nine of ten, but about one magnetic run in fifty ended in another state."}, "notes": ["The values with spin–orbit coupling rest on a further run, with no atom moved. All the others leave it out.", "The hull is built from a list of measured and predicted phases of these elements, in the same method. Most of those were relaxed by a learned potential and then loosely by DFT, which in a few left the potential's cell as it was.", "In our tests the cohesive energies of 22 transition metals missed by 0.4 eV per atom on average, and a compound carries its elements' errors in proportion.", "The states at the Fermi level are averaged over about 0.1 eV.", "A label such as Sn1 counts that element's sites, in the structure's order.", "The formation energy is relative to fcc Ca, fcc Pd (ferromagnetic in r²SCAN, unlike the real metal; the moments lower that metal by about 10 meV per Pd atom) and grey Sn.", "Our list of phases has no other structure of this formula, so none was compared.", "r²SCAN puts grey tin, the reference for Sn, about 0.1 eV per atom too far below white tin, the metal (against the real difference in Mehl et al., arXiv:2010.07168). So a metal's formation energy can be about 0.1 eV too high for each Sn atom, as our fit to measured intermetallics also finds, with a wide scatter. That changes its energy above the hull only where elemental Sn is a competing phase."], "values": {"formation_energy_eV_per_atom": -0.373, "energy_above_hull_meV_per_atom": 86, "cohesive_energy_eV_per_atom": 3.58, "band_gap_eV": 0.0, "states_at_fermi_level_per_eV_per_atom": 0.43, "unenhanced_sommerfeld_coefficient_mJ_per_K2_per_mol_of_atoms": 1.02, "density_g_per_cm3": 6.88, "volume_Å3_per_atom": 25.01, "magnetic_order": "none", "formation_energy_with_spin_orbit_eV_per_atom": -0.369, "band_gap_with_spin_orbit_eV": 0.0, "states_at_fermi_level_with_spin_orbit_per_eV_per_atom": 0.43, "dimensions_of_bonding": 3, "is_polar": false, "nearest_neighbours_Å": {"Pd–Sn": 2.69, "Sn–Sn": 3.1, "Ca–Sn": 3.28}, "neighbours": {"Ca": "13 Sn at 3.28 to 3.91 Å and 2 Pd at 3.72 and 3.74 Å", "Pd": "7 Sn (1 at 2.69, 4 at 2.79 and 2 at 2.83 Å) and 2 Ca at 3.72 and 3.74 Å", "Sn1": "8 Sn at 3.10 to 3.71 Å and 4 Ca (2 at 3.67 and 2 at 3.72 Å)", "Sn2": "1 Pd at 2.69 Å, 8 Sn (4 at 3.10 to 3.11 and 4 at 3.57 to 3.62 Å) and 3 Ca (1 at 3.31 and 2 at 3.91 Å)", "Sn3": "3 Pd (2 at 2.79 and 1 at 2.83 Å), 6 Sn at 3.19 to 3.62 Å and 3 Ca (2 at 3.28 and 1 at 3.72 Å)"}, "lowest_mixture_of_other_formulas": [{"formula": "Ca2Pd3Sn5", "space_group": "Cmc2_1", "share_of_atoms": 0.556, "formation_energy_eV_per_atom": -0.661, "structure_is_from": "Alexandria"}, {"formula": "Sn", "share_of_atoms": 0.278}, {"formula": "CaSn2", "space_group": "R-3m", "share_of_atoms": 0.167, "formation_energy_eV_per_atom": -0.548, "structure_is_by_analogy": true}], "energy_above_that_mixture_meV_per_atom": 86}, "structure": {"cell": {"a": 4.507, "b": 7.423, "c": 9.231, "beta": 103.63}, "sites": [["Ca", "2e", 0.3686, 0.25, 0.7476], ["Pd", "2e", 0.7109, 0.25, 0.4164], ["Sn", "2a", 0, 0, 0], ["Sn", "2e", 0.5582, 0.25, 0.117], ["Sn", "4f", 0.1895, 0.035, 0.3736]], "relaxed_in": "r²SCAN", "before_relaxation": {"source": "a calculated one from the Alexandria database", "space_group": "P2_1/m", "cell": {"a": 4.522, "b": 7.577, "c": 9.127, "beta": 102.65}, "sites": [["Ca", "2e", 0.3547, 0.25, 0.7436], ["Pd", "2e", 0.7236, 0.25, 0.4238], ["Sn", "2a", 0, 0, 0], ["Sn", "2e", 0.5567, 0.25, 0.1176], ["Sn", "4f", 0.1962, 0.0364, 0.3705]]}}, "notes_on_the_results": {"notes": ["DFT reaches this structure both by itself and after a learned potential has taken the relaxation's first steps. No distortion of lower symmetry was looked for, except any that an order of spins or orbitals brings, so the crystal may be unstable against one.", "No lower state came from starting with parallel or opposed spins."]}, "run_times": {"relaxation_and_ground_state": ["The learned potential PET-MAD, first guess at the structure, which DFT may not use (12 atoms): 9 s on 4 vCPUs (AMD EPYC).", "r²SCAN single point, 5 runs (12 atoms): from 12 s (112 k-points, light settings) to 23 s (45 k-points, spin-polarised) on 4 vCPUs (AMD EPYC), summing to 82 s.", "r²SCAN single point, 8 runs: from 7 s (12 atoms, 112 k-points, spin-polarised, light settings) to 20 s (24 atoms, 60 k-points, spin-polarised, light settings) on 16 vCPUs (AMD EPYC), summing to 1.9 min.", "r²SCAN relaxation, 6 runs (12 atoms): from 8 s (54 k-points, 4 steps) to 40 s (128 k-points, 15 steps) on 16 vCPUs (AMD EPYC), summing to 2.5 min.", "r²SCAN single point with band energies (12 atoms, 162 k-points, bands at 246 k-points): 17 s on 16 vCPUs (AMD EPYC).", "r²SCAN single point with density of states (12 atoms, 72 k-points, 576-point k-mesh for the density of states): 11 s on 16 vCPUs (AMD EPYC).", "r²SCAN+SOC single point with density of states (12 atoms, 72 k-points, 576-point k-mesh for the density of states): 60 s on 16 vCPUs (AMD EPYC).", "Together these used 1.7 vCPU-hours."]}}